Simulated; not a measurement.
{"formula": "Zr3Rh2Pd", "space_group": "P4/mmm", "property": "relaxed structure and formation energy", "method": {"name": "r²SCAN", "program": "dft", "known_error": "On alloys and other crystals with few anions or none in our tests, it missed measured formation enthalpies by 0.05 eV per atom and volumes by 1.5% on average. Its competing phases and elements may have used any of our builds. Put on one zero, their energies agreed within 0.13 meV per atom in nine of ten, but about one magnetic run in fifty ended in another state."}, "notes": ["A learned potential took the relaxation's first steps, and DFT finished it. No distortion of lower symmetry was looked for, except any that an order of spins or orbitals brings, so the crystal may be unstable against one.", "The hull is built from a list of measured and predicted phases of these elements, in the same method. Most of those were relaxed by a learned potential and then loosely by DFT, which in a few left the potential's cell as it was.", "In our tests the cohesive energies of 22 transition metals missed by 0.4 eV per atom on average, and a compound carries its elements' errors in proportion.", "The states at the Fermi level are averaged over about 0.1 eV.", "A label such as Zr1 counts that element's sites, in the structure's order.", "The formation energy is relative to ω-Zr (lower in r²SCAN than its usual form), fcc Rh and fcc Pd (ferromagnetic in r²SCAN, unlike the real metal; the moments lower that metal by about 10 meV per Pd atom).", "Our list of phases has no other structure of this formula, so none was compared."], "values": {"formation_energy_eV_per_atom": -0.726, "energy_above_hull_meV_per_atom": 82, "cohesive_energy_eV_per_atom": 6.07, "band_gap_eV": 0.0, "states_at_fermi_level_per_eV_per_atom": 0.91, "unenhanced_sommerfeld_coefficient_mJ_per_K2_per_mol_of_atoms": 2.15, "density_g_per_cm3": 9.02, "volume_Å3_per_atom": 17.97, "magnetic_order": "none", "dimensions_of_bonding": 3, "is_polar": false, "nearest_neighbours_Å": {"Zr–Rh": 2.82, "Zr–Pd": 2.9}, "neighbours": {"Zr1": "8 Rh at 2.82 Å and 6 Zr (4 at 3.26 and 2 at 3.32 Å)", "Zr2": "4 Rh at 2.85 Å, 4 Pd at 2.90 Å and 6 Zr (4 at 3.26, 1 at 3.32 and 1 at 3.54 Å)", "Rh": "8 Zr (4 at 2.82 and 4 at 2.85 Å) and 5 Rh (4 at 3.26 and 1 at 3.27 Å)", "Pd": "8 Zr at 2.90 Å and 4 Pd at 3.26 Å"}, "shortest_distances_of_other_pairs_Å": {"Rh–Pd": 3.45}, "lowest_mixture_of_other_formulas": [{"formula": "Zr2RhPd", "space_group": "Pmc2_1", "share_of_atoms": 0.667, "formation_energy_eV_per_atom": -0.777, "structure_is_by_analogy": true}, {"formula": "ZrRh", "space_group": "Pnma", "share_of_atoms": 0.333, "formation_energy_eV_per_atom": -0.871, "structure_is_from": "the Materials Project"}], "energy_above_that_mixture_meV_per_atom": 82}, "structure": {"cell": {"a": 3.256, "c": 10.176}, "sites": [["Zr", "1a", 0, 0, 0], ["Zr", "2g", 0, 0, 0.326], ["Rh", "2h", 0.5, 0.5, 0.1607], ["Pd", "1d", 0.5, 0.5, 0.5]], "relaxed_in": "r²SCAN", "before_relaxation": {"source": "a calculated one from the Alexandria database", "space_group": "P4/mmm", "cell": {"a": 3.295, "c": 10.099}, "sites": [["Zr", "1a", 0, 0, 0], ["Zr", "2g", 0, 0, 0.3263], ["Rh", "2h", 0.5, 0.5, 0.1628], ["Pd", "1d", 0.5, 0.5, 0.5]]}}, "notes_on_the_results": {"notes": ["No lower state came from starting with parallel or opposed spins. The first, coarse run had moments, which died in the relaxation."]}, "run_times": {"relaxation_and_ground_state": ["The learned potential PET-MAD, first guess at the structure, which DFT may not use (6 atoms): 10 s on 4 vCPUs (AMD EPYC).", "r²SCAN single point, 19 runs: from 8 s (6 atoms, 100 k-points, spin-polarised) to 28 s (12 atoms, 144 k-points, spin-polarised, light settings) on 4 vCPUs (AMD EPYC), summing to 4.0 min.", "r²SCAN relaxation, 3 runs (6 atoms): from 10 s (864 k-points, 5 steps) to 12 s (384 k-points, spin-polarised, 6 steps) on 16 vCPUs (AMD EPYC), summing to 33 s.", "r²SCAN single point with band energies (6 atoms, 392 k-points, bands at 205 k-points): 17 s on 4 vCPUs (AMD EPYC).", "Together these used 27 vCPU-minutes."]}}